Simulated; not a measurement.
{"formula": "EuS", "space_group": "Fm-3m", "property": "the elastic constants, and the bulk, shear and Young's moduli", "method": {"name": "small strains, starting from the crystal as relaxed in optB86b-vdW", "program": "VASP 6.6.1", "run_in": "optB86b-vdW", "as_run": ["VASP strained the relaxed crystal, in optB86b-vdW."], "in_general": "The cell is strained slightly along each independent direction, its atoms are relaxed, and the elastic constants are read from the stresses, in the ground state's own method and magnetic order. The moduli are Hill's means for a dense polycrystal at 0 K. They say how a perfect crystal gives at first, and nothing of when it yields or breaks. Our DFT code, VASP or ABINIT gives the forces and stresses, and our own scripts fit the constants to them. Outside our DFT code they also relax the atoms, and they correct VASP's stress for its cutoff.", "caveats": ["The ground state's runs didn't search the filling of the open d or f shell, so a state of lower energy, perhaps with a gap, may have been missed."]}, "notes": ["VASP strained the relaxed crystal, in optB86b-vdW."], "structure": {"cell": {"a": 5.787}, "sites": [["Eu", "4a", 0, 0, 0], ["S", "4b", 0.5, 0.5, 0.5]], "relaxed_in": "optB86b-vdW", "starting_structure": "a measured one from the Crystallography Open Database"}, "values": {"bulk_modulus_in_GPa": 59, "shear_modulus_in_GPa": 42, "Young's_modulus_in_GPa": 102}, "notes_on_the_results": {"notes": ["Elastic constants in GPa (atoms relaxed under strains of about 2%): C₁₁ = 158, C₁₂ = 9.0, C₄₄ = 28.6.", "A polycrystal, by Hill's mean: bulk modulus 58.5 GPa, shear modulus 42.4 GPa, Young's modulus 102 GPa, Poisson's ratio 0.21."]}, "run_times": {"this_calculation": ["The learned potential PET-OMat, finite-difference Hessian to precondition DFT's relaxation, 3 runs (2 atoms): 1 s each on 4 vCPUs (AMD EPYC), summing to 3 s.", "VASP, optB86b-vdW relaxation in a fixed cell for the elastic constants, 3 runs (2 atoms, 20×20×20 k-mesh, spin-polarised, 1 step): 98 s to 7.0 min each on 16 vCPUs, summing to 13 min.", "Together these used 3.5 vCPU-hours."]}}